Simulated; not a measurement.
{"formula": "Ba4ONF2", "space_group": "P2/m", "property": "Bader charges", "method": {"name": "r²SCAN, with Bader's analysis of the density", "program": "our DFT code", "known_error": "In our tests on over 100 crystals, our DFT code's and VASP's mean charges of an element differed by 0.01 e in the median, and by about 0.3 e at most, in perchlorates, where our DFT code's match a calculation with all the electrons."}, "notes": ["A Bader charge is not an oxidation state: in a salt it's usually smaller, and in an alloy it also counts how the atoms share the space.", "Our own script averages the atoms' charges, and gives any maximum of the density on a bond between two like atoms of a non-metal or metalloid to those atoms.", "Electrons between the atoms, as in an electride, count as an atom's unless the density has a maximum there."], "values": {"mean_charges_e": {"Ba": 1.3, "O": -1.49, "N": -1.88, "F": -0.91}, "mean_basin_volumes_Å3": {"Ba": 27.0, "O": 16.7, "N": 19.6, "F": 15.6}}, "structure": {"cell": {"a": 6.81, "b": 3.952, "c": 6.898, "beta": 109.14}, "sites": [["Ba", "2m", 0.2566, 0, 0.7667], ["Ba", "2n", 0.2462, 0.5, 0.2294], ["O", "1a", 0, 0, 0], ["N", "1e", 0.5, 0.5, 0], ["F", "1f", 0, 0.5, 0.5], ["F", "1g", 0.5, 0, 0.5]], "relaxed_in": "r²SCAN", "starting_structure": "a calculated one from the Alexandria database"}, "ground_state": {"method": "r²SCAN", "program": "our DFT code", "energy_above_hull_meV_per_atom": 69, "magnetic_order": "none"}, "run_times": {"this_property": ["Our DFT code, r²SCAN single point with Bader charges (8 atoms, 490 k-points): 10 s on 16 vCPUs (Intel Xeon)."]}}